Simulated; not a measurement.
{"formula": "AgGaTeSe", "space_group": "Cc", "property": "point defect", "of": {"defect": "Te vacancy"}, "method": {"name": "DD-RSH-CAM supercell at one k-point, with the atoms held where r²SCAN+rVV10 left them after a search in PBEsol, and corrected for its size", "program": "VASP 6.6.1, with our DFT code for the band gap and the permittivities, and pydefect 0.10.1 for the correction", "known_error": "Seven anion vacancies' levels were 0.2 eV from measured ones on average."}, "notes": ["Charges from +2 to −4 were calculated, in a supercell of 48 atoms whose images lie 11.2 Å apart. There, at one mean-value k-point, away from Γ, VASP relaxed 20 defect structures with PBEsol, and then, with r²SCAN+rVV10, the best at each charge that the defect held. A relaxation stops, often at its first step in the second functional, once it is predicted to gain under 4 meV more in the first or 8 meV in the second, and that gain is counted. One that runs out of steps may have up to 50 meV left. The size correction (after Kumagai and Oba) uses a static permittivity of 11.2 to 11.7 by axis.", "VASP then ran DD-RSH-CAM on six of the defect's structures and on the perfect cell, with the atoms held. Those are the states that were stable in r²SCAN or might become so, and the hybrid hasn't tested any other charge. The valence-band top is the perfect cell's highest level, moved by r²SCAN's step from its k-point to the true top, and the gap of 1.6 eV is DD-RSH-CAM's by our DFT code. These values leave out spin–orbit coupling, which narrows the ground state's gap by 0.09 eV. DD-RSH-CAM's share of exact exchange falls from 100% at short range to 11% at long range, which is the inverse of the crystal's electronic permittivity, and is half way between at 0.4 Å.", "The remaining notes are on the crystal's structure and ground state.", "r²SCAN+rVV10 puts Cu's and Ag's filled d levels too high, so such a compound's gap is typically 0.6 to 1.1 eV too narrow, and can close."], "caution": "Some of these results are doubtful; see the notes after them.", "structure": {"cell": {"a": 8.706, "b": 8.704, "c": 7.113, "beta": 126.12}, "sites": [["Ag", "4a", 0, 0.135, 0], ["Ga", "4a", 0.0229, 0.3848, 0.4991], ["Te", "4a", 0.152, 0.1351, 0.7505], ["Se", "4a", 0.1268, 0.3899, 0.2485]], "relaxed_in": "r²SCAN+rVV10", "starting_structure": "a calculated one from the Open Quantum Materials Database"}, "values": {"host_band_gap_eV": 1.64, "stable_charges": [2, 0, -1, -2], "transition_levels": [{"charges": "+2/0", "above_valence_band_eV": 0.55, "below_conduction_band_eV": 1.09}, {"charges": "0/-1", "above_valence_band_eV": 1.11, "below_conduction_band_eV": 0.53}, {"charges": "-1/-2", "above_valence_band_eV": 1.37, "below_conduction_band_eV": 0.27}]}, "ground_state": {"method": "r²SCAN+rVV10", "program": "our DFT code", "energy_above_hull_meV_per_atom": 12, "magnetic_order": "none"}, "notes_on_the_results": {"notes": ["As the Fermi level rises through the gap, the defect's charge goes from +2 to 0, then −1, then −2. (+2/0) lies 0.55 eV above the valence-band top and 1.09 eV below the conduction-band bottom. It takes more than one electron at once (negative U), and there the charge +1 lies 0.61 eV higher. (0/−1) lies 1.11 eV above the valence-band top and 0.53 eV below the conduction-band bottom. (−1/−2) lies 1.37 eV above the valence-band top and 0.27 eV below the conduction-band bottom.", "Counting from the valence-band top, the study from r²SCAN+rVV10's energies, in HSE06's gap of 1.3 eV, has (+2/0) at 0.17 eV; (0/−1) at 0.84 eV; (−1/−2) at 1.02 eV. That puts (+2/0) 1.13 eV, (0/−1) 0.45 eV and (−1/−2) 0.27 eV below HSE06's conduction-band bottom.", "At a charge of +2, its 2 nearest Ga (at first 2.61 Å away) move about 0.75 Å outwards, and its 2 nearest Ag (at first 2.77 Å away) move about 0.55 Å outwards. At a charge of 0, one Ag atom nearby moves 2.2 Å, into the empty site, and then has 2 Ga at 2.61 to 2.63 Å and 1 Ag at 3.05 Å. At a charge of −1, with one unpaired electron and 68% of the atoms' spin on two Ga, one Te, one Ag and one Se, one Ag atom nearby moves 2.1 Å, into the empty site, and then has 2 Ga at 2.56 to 2.62 Å, 1 Ag at 3.00 Å and 1 Te at 3.10 Å. At a charge of −2, one Ag atom nearby moves 2.0 Å towards the site, and then has 2 Ga at 2.54 to 2.60 Å, 1 Ag at 2.76 Å and 1 Te at 2.92 Å, while one other Ag atom moves 1.6 Å towards the site.", "That near the conduction-band bottom, and at so high a charge, (−1/−2) may not lie in the gap at all, given the error of the correction for the cell's size.", "At a charge of 0 and −1 it has in effect become Ag on Te's site beside a vacancy of Ag. No barrier to that change was calculated, so a plain vacancy may persist, with other levels. Only the nearest neighbours are listed, so longer bonds may be left out."]}, "run_times": {"this_property": ["Our DFT code, r²SCAN DFPT permittivity and Born charges with their ground state (8 atoms, 180 k-points, further k-points of its own for the field's response): 4.0 min on 16 vCPUs (AMD EPYC).", "Our DFT code, RPA@r²SCAN dielectric matrix at one q-point with its ground state (8 atoms, 4 k-points, 908 empty bands, 150 eV screening cutoff): 34 s on 16 vCPUs (AMD EPYC).", "Our DFT code, DD-RSH-CAM single point (8 atoms, 75 k-points): 1.8 min on 16 vCPUs (AMD EPYC).", "Our DFT code, DD-RSH-CAM's screened stand-in single point with band energies (8 atoms, 75 k-points, bands at 2 k-points): 2.7 min on 16 vCPUs (AMD EPYC).", "Our DFT code, r²SCAN single point, 2 runs (8 atoms): 15 s (48 k-points) and 31 s (180 k-points) on 4 vCPUs (AMD EPYC).", "Our DFT code, r²SCAN single point with band energies (8 atoms, 5×5×5 k-mesh, bands at 171 k-points): 18 s on 16 vCPUs (AMD EPYC).", "Our DFT code, r²SCAN single point with band energies, 2 runs (8 atoms): 15 s (80 k-points, bands at 4 k-points) and 20 s (5×5×5 k-mesh, bands at 5 k-points) on 4 vCPUs (AMD EPYC).", "Our DFT code, HSE06 single point with band energies (8 atoms, 75 k-points, bands at 1 k-point): 1.8 min on 16 vCPUs (AMD EPYC).", "Our DFT code, HSE06 single point (8 atoms, 75 k-points): 94 s on 16 vCPUs (AMD EPYC).", "Our DFT code, r²SCAN DFPT Γ-point phonons, permittivity and Born charges with their ground state (8 atoms, 5×5×5 k-mesh, 294-point k-mesh for the density and further k-points of its own for the field's response): 3.2 min on 16 vCPUs (AMD EPYC).", "pydefect, finite-size charge corrections, 33 runs: 2 to 3 s each on 4 vCPUs (AMD EPYC), summing to 67 s.", "Its runs, timed or not, include those on the perfect crystal, and the semilocal search for the defect's structures."]}}